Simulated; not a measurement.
{"formula": "YCu2", "space_group": "Imma", "property": "the elastic constants, and the bulk, shear and Young's moduli", "method": {"name": "small strains, starting from the crystal as relaxed in revTPSS", "program": "VASP 6.6.1", "run_in": "revTPSS", "as_run": ["VASP strained the relaxed crystal, in revTPSS."], "in_general": "The cell is strained slightly along each independent direction, its atoms are relaxed, and the elastic constants are read from the stresses, in the ground state's own method and magnetic order. The moduli are Hill's means for a dense polycrystal at 0 K. They say how a perfect crystal gives at first, and nothing of when it yields or breaks. Our DFT code, VASP or ABINIT gives the forces and stresses, and our own scripts fit the constants to them. Outside our DFT code they also relax the atoms, and they correct VASP's stress for its cutoff."}, "notes": ["VASP strained the relaxed crystal, in revTPSS."], "structure": {"cell": {"a": 4.252, "b": 6.752, "c": 7.207}, "sites": [["Y", "4e", 0, 0.25, 0.047], ["Cu", "8h", 0, 0.0566, 0.6646]], "relaxed_in": "revTPSS", "starting_structure": "a measured one from the Crystallography Open Database"}, "values": {"bulk_modulus_in_GPa": 94, "shear_modulus_in_GPa": 23, "Young's_modulus_in_GPa": 65}, "notes_on_the_results": {"notes": ["Elastic constants in GPa (atoms relaxed under strains of about 2%, x along a and y in the plane of a and b): C₁₁ = 145, C₁₂ = 65.6, C₁₃ = 96.1, C₂₂ = 123, C₂₃ = 66.2, C₃₃ = 135, C₄₄ = 16.3, C₅₅ = 34.8, C₆₆ = 15.6.", "A polycrystal, by Hill's mean: bulk modulus 94.2 GPa, shear modulus 23.5 GPa, Young's modulus 65.0 GPa, Poisson's ratio 0.39."]}, "run_times": {"this_calculation": ["The learned potential PET-OMat, finite-difference Hessian to precondition DFT's relaxation, 6 runs (6 atoms): 7 s each on 4 vCPUs (Intel Xeon), summing to 42 s.", "VASP, revTPSS relaxation in a fixed cell for the elastic constants, 6 runs (6 atoms, 16×16×16 k-mesh): from 15 min (2 steps) to 35 min (3 steps) on 32 vCPUs, summing to 2.6 h.", "Together these used 83 vCPU-hours."]}}